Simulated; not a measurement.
{"formula": "CaO", "space_group": "Fm-3m", "property": "relaxed structure and ground state", "method": {"name": "SCAN", "program": "VASP 6.6.1", "in_general": "The crystal is relaxed with density functional theory in VASP, a plane-wave PAW code, using SCAN, a meta-GGA functional, with spin. DFT starts from a learned potential's guess (PET-MAD or PET-OMat) where that lies near the starting structure, and from the starting structure too where the guess goes far. A few collinear magnetic orders are tried wherever a moment survives, and the relaxation keeps the starting symmetry unless such an order lowers it. All this is at 0 K, for perfectly ordered crystals, without zero-point energy, spin–orbit coupling, a Hubbard U or long-range dispersion forces. VASP gives the energies, forces and stresses, and our own optimiser moves the atoms and the cell, with the stress corrected for the finite cutoff."}, "values": {"volume_Å3_per_atom": 13.67, "density_g_per_cm3": 3.41, "formation_energy_eV_per_atom": -3.248, "band_gap_eV": 4.18, "least_direct_gap_eV": 4.56, "magnetic_order": "none"}, "structure": {"cell": {"a": 4.782}, "sites": [["Ca", "4a", 0, 0, 0], ["O", "4b", 0.5, 0.5, 0.5]], "relaxed_in": "SCAN", "starting_structure": "a measured one from the Crystallography Open Database", "before_relaxation": {"space_group": "Fm-3m", "cell": {"a": 4.811}, "sites": [["Ca", "4a", 0, 0, 0], ["O", "4b", 0.5, 0.5, 0.5]]}}, "measured": ["Measured at 300 K: a = 4.811 Å (Fiquet et al., Physics and Chemistry of Minerals, 1999; COD 9006712). The relaxed volume is 1.8% smaller."], "notes_on_the_results": {"notes": ["Relaxed CaO: space group Fm-3m, 2 atoms in the primitive cell, 13.67 Å³ per atom, 3.41 g/cm³", "Neighbours: Ca has 6 O at 2.39 Å [CaO₆ octahedron]. O has 6 Ca at 2.39 Å. The shortest Ca–Ca distance is 3.38 Å.", "Formation energy: −3.248 eV per atom, from fcc Ca (space group Fm-3m) and O₂ molecules.", "Magnetism: no moments survive from a start with parallel spins.", "Band gap (SCAN): 4.18 eV, indirect, from Γ to X. The least direct gap is 4.56 eV, at X."]}, "run_times": {"this_calculation": ["VASP, SCAN single point, 2 runs (2 atoms): 15 s (9×9×9 k-mesh) and 22 s (6×6×6 k-mesh, spin-polarised, light settings) on 4 vCPUs (AMD EPYC).", "The learned potential PET-OMat, finite-difference Hessian to precondition DFT's relaxation (2 atoms): 9 s on 4 vCPUs (AMD EPYC).", "VASP, SCAN relaxation (2 atoms, 6×6×6 k-mesh, 3 steps): 33 s on 4 vCPUs (AMD EPYC).", "VASP, SCAN single point with band energies (2 atoms, 7×7×7 k-mesh, bands at 78 k-points): 30 s on 4 vCPUs (AMD EPYC).", "Together these used 7.3 vCPU-minutes."]}}